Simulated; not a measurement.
{"formula": "Ca2MgPt3Al4", "space_group": "P-4m2", "property": "Bader charges", "method": {"name": "r²SCAN, with Bader's analysis of the density", "program": "our DFT code", "known_error": "In our tests on over 100 crystals, our DFT code's and VASP's mean charges of an element differed by 0.01 e in the median, and by about 0.3 e at most, in perchlorates, where our DFT code's match a calculation with all the electrons."}, "notes": ["Sites are numbered by element in the order of the structure's list, and are given only where an element's atoms differ by 0.05 e or more.", "A Bader charge is not an oxidation state: in a salt it's usually smaller, and in an alloy it also counts how the atoms share the space.", "Our own script averages the atoms' charges, and gives any maximum of the density on a bond between two like atoms of a non-metal or metalloid to those atoms.", "Electrons between the atoms, as in an electride, count as an atom's unless the density has a maximum there.", "The values leave out spin–orbit coupling."], "structure": {"cell": {"a": 4.16, "c": 11.144}, "sites": [["Ca", "2g", 0, 0.5, 0.2608], ["Mg", "1a", 0, 0, 0], ["Pt", "1b", 0.5, 0.5, 0], ["Pt", "2g", 0, 0.5, 0.6289], ["Al", "1c", 0.5, 0.5, 0.5], ["Al", "1d", 0, 0, 0.5], ["Al", "2g", 0, 0.5, 0.8528]], "relaxed_in": "r²SCAN", "starting_structure": "a calculated one from the Alexandria database"}, "values": {"mean_charges_e": {"Ca": 1.41, "Mg": 1.49, "Pt": -3.19, "Al": 1.32}, "charges_of_unlike_sites_e": {"Pt1": -2.98, "Pt2": -3.3, "Al1": 1.87, "Al2": 1.89, "Al3": 0.75}, "mean_basin_volumes_Å3": {"Ca": 13.8, "Mg": 6.6, "Pt": 37.4, "Al": 11.6}}, "ground_state": {"method": "r²SCAN", "program": "our DFT code", "energy_above_hull_meV_per_atom": 82, "magnetic_order": "none"}, "run_times": {"this_property": ["Our DFT code, r²SCAN single point with Bader charges (10 atoms, 432 k-points): 46 s on 4 vCPUs (Intel Xeon)."]}}